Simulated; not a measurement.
{"material": "amorphous LaAlO₃", "defect": "B in place of Al", "method": "These results are calculated by density functional theory, in the hybrid HSE06 unless a key names another functional. The film is modelled by 6 periodic cells, with no surface, which were chosen from 8 for a low energy and a wide gap. First the learned potential PET-MAD-S 1.6 quenched them from the melt at about 60 K/ps, with springs to keep hot anions from pairing. r²SCAN then aged each by keeping whichever of over 100 local disturbances lowered it, and r²SCAN+rVV10 relaxed it to zero stress. Plain r²SCAN then relaxed its atoms once more. Each site is a random Al atom of a cell. The film only relaxes about the defect, and isn't melted or annealed with it, so an impurity that was there during growth may be bonded otherwise. Our plane-wave PAW DFT code relaxed each charge at fixed volume and spin, first in r²SCAN (500 eV) from distorted starts and from the neighbouring charges' structures, and then in HSE06 (450 eV) from the best of those, at the k-point (¼, ¼, ¼), with Γ too for the band edges. Spin–orbit coupling and zero-point motion are left out. Charged cells have Kumagai and Oba's correction, and vertical levels that of Gake et al., both in our own code, with the film's dielectric constants from perturbation theory in r²SCAN, at Γ in one to three of its cells.", "known_error": "In our tests, mostly on vacancies, H and main-group guests in oxides and nitrides, a site's thermodynamic level in HSE06 moved by 0.05 eV in VASP at the same structures (root mean square), by 0.2 in a cell four times as large, and by 0.2 with 60% more starts, which moved a mean of six sites by 0.1. Most hardly moved, and a few by 1 eV or more. Those starts moved HSE06's vertical levels by 0.4 eV, and formation energies in both HSE06 and r²SCAN by 0.2, apart from two sites in Si₃N₄. Where we compared them, HSE06's gaps of such cells lay from about 1.5 eV under measured ones (SiO₂ and AlN) to about 1 over (Nb₂O₅), so whether a level near an edge is in a real film's gap isn't settled.", "check_against_measurements": "In HSE06, eleven vertical levels in amorphous oxides were 0.9 eV from measured absorption, photoemission and detrapping energies (root mean square), which misses our bar of 0.6, though an absorption also has the attraction that these leave out. The error in a change was 1.2 eV, against 2.1 for predicting none. HSE06's thermodynamic levels in two silicate glasses failed against redox potentials in melts: under 80% of pairs were in order, and changes were worse than predicting none. A melt compensates each charge and these cells don't, and the errors follow the defect's charge, by about 1 eV for each unit.", "definitions": "A level is the Fermi level at which two relaxed charges are equal in energy, whatever barrier lies between them. A vertical level keeps the atoms of its first charge, and has no attraction between electron and hole. Each method's edges are its own highest filled and lowest empty levels of the same cell with nothing added. They can be tail states, and they and the film's own traps can lie on the miscoordinated atoms that a fast quench leaves. U is the level at which a charge gains an electron less that at which it loses one. It is given only at sites where every carrier is on or beside the defect, and the spin on the B changes in both steps with no bond between anions made or broken, so its mean needn't be the difference of the mean levels. A carrier counts as spread if under about half of it lies in a sphere of 15 atoms' volume. So small a cell can't hold a shallow, hydrogen-like state. A state with no unpaired electron is spin-restricted. Each method has its own state of each charge, which is the lowest that it found, except that one with a spread carrier has to be 0.7 eV lower to count, and one with a carrier trapped elsewhere 0.5 eV. Charges that weren't tried can be lower, as the film itself can trap further carriers. A bond is any contact within 0.45 Å of the covalent radii's sum that no third atom bridges at over 80°. Formation energies have the Fermi level at the method's own valence edge, and exchange atoms with α-rhombohedral B and fcc Al. They leave out what the glass itself gained, where undoing the defect shows a gain. If the B held all the change, its formal valence would be the charge plus 3. An atom's spin or share is that in its Voronoi cell.", "charges_tried": ["+1", "0", "−1"], "site": "5 of 6", "place_angstrom": [5.71, 1.34, 2.55], "bonds_of_the_Al_that_was_there_in_r2scan": "O at 1.73, O at 1.74, O at 1.76, O at 1.77 Å", "the_host_cells_atoms_by_number_of_bonds_in_r2scan": {"Al": {"4": 17, "5": 4}, "La": {"5": 2, "6": 3, "7": 13, "8": 3}, "O": {"3": 23, "4": 38, "5": 2}}, "structure_before_relaxing_made_from_the_r2scan_host": {"lattice_angstrom": [[12.096, -0.073, 0.108], [-0.079, 11.02, -0.047], [0.104, -0.046, 11.244]], "positions_angstrom": {"Al1": [0.77, 8.32, 5.55], "Al2": [2.89, 8.77, 4.11], "Al3": [4.6, 5.72, 1.09], "Al4": [9.34, 0.6, 2.74], "Al5": [5.94, 9.63, 8.11], "Al6": [11.64, 0.06, 6.78], "Al7": [9.26, 5.46, 4.61], "Al8": [7.1, 4.08, 8.03], "Al9": [11.42, 5.72, 6.35], "Al10": [1.93, 6.3, 7.54], "Al11": [6.08, 7.78, 10.46], "Al12": [5.08, 6.49, 6.6], "Al13": [11.59, 6.5, 3.32], "Al14": [3.02, 8.82, 7.15], "Al15": [7.51, 5.33, 10.33], "Al16": [8.92, 10.6, 7.87], "Al17": [7.37, 9.77, 1.69], "Al18": [12.08, 1.27, 9.54], "Al19": [9.85, -0.16, 10.96], "Al20": [2.77, 9.16, 10.23], "La21": [2.31, 1.0, 4.18], "La22": [10.64, 4.57, 9.66], "La23": [2.7, 2.01, 0.45], "La24": [9.86, 9.1, 4.39], "La25": [9.48, 7.28, 0.85], "La26": [8.74, 2.22, 5.39], "La27": [1.43, 6.04, 11.43], "La28": [11.6, 3.18, 2.11], "La29": [7.63, 3.83, 2.19], "La30": [2.76, 5.39, 3.71], "La31": [8.23, 7.25, 7.61], "La32": [3.66, 0.78, 8.26], "La33": [4.22, 4.38, 9.4], "La34": [6.47, 6.92, 3.92], "La35": [6.75, 1.45, 10.27], "La36": [4.19, 9.48, 1.5], "La37": [0.3, 10.07, 1.31], "La38": [5.9, 10.49, 5.09], "La39": [1.32, 3.11, 7.17], "La40": [5.02, 3.24, 5.57], "La41": [11.62, 8.39, 9.1], "O42": [11.49, 2.68, 8.63], "O43": [7.3, 10.29, 7.16], "O44": [4.6, 9.65, 7.0], "O45": [2.32, 9.49, 5.63], "O46": [11.35, 8.01, 2.48], "O47": [9.45, 2.34, 2.91], "O48": [8.75, 7.04, 5.16], "O49": [3.62, 3.14, 7.52], "O50": [7.16, 2.69, 7.01], "O51": [4.24, 8.27, 10.6], "O52": [6.11, 10.66, 2.53], "O53": [11.71, 9.58, 5.78], "O54": [2.76, 3.28, 4.66], "O55": [4.47, 2.16, 10.04], "O56": [4.62, 8.75, 3.91], "O57": [11.27, 0.91, 11.1], "O58": [-0.23, -0.1, 8.42], "O59": [3.54, 6.91, 1.84], "O60": [8.41, 5.06, 8.61], "O61": [12.29, 3.92, 11.41], "O62": [4.32, 0.97, 5.65], "O63": [11.53, 6.98, 5.07], "O64": [2.51, 9.65, 8.6], "O65": [7.77, 4.57, 4.43], "O66": [1.98, 5.44, 9.04], "O67": [6.65, 3.78, 9.73], "O68": [1.1, 1.65, 2.17], "O69": [12.77, 1.2, 6.09], "O70": [11.29, 6.51, 10.73], "O71": [5.56, -0.17, 9.3], "O72": [1.31, 8.35, 10.8], "O73": [10.83, -0.25, 2.89], "O74": [5.66, 6.04, -0.34], "O75": [2.19, 9.79, 2.88], "O76": [5.73, 5.24, 2.34], "O77": [1.04, 5.3, 6.37], "O78": [2.63, 10.62, 0.06], "O79": [8.4, 11.07, 4.15], "O80": [8.85, 0.26, 9.56], "O81": [6.43, 9.0, 0.47], "O82": [10.46, 9.27, 11.1], "O83": [8.1, 8.48, 2.64], "O84": [10.34, 4.51, 5.63], "O85": [10.87, 6.28, 7.9], "O86": [10.03, 5.63, 3.01], "O87": [1.72, 1.71, 9.43], "O88": [9.61, 9.0, 7.96], "O89": [6.29, 7.61, 6.07], "O90": [1.84, 7.41, 4.37], "O91": [8.64, 4.79, 0.24], "O92": [3.54, 7.05, 7.26], "O93": [5.81, 5.16, 7.52], "O94": [4.0, 1.18, 2.36], "O95": [3.38, 4.54, 0.5], "O96": [6.25, 8.08, 8.74], "O97": [9.91, 0.51, 6.69], "O98": [7.94, 7.06, 10.34], "O99": [1.18, 7.84, 7.22], "O100": [4.66, 5.67, 5.09], "O101": [8.62, 0.02, 1.17], "O102": [6.44, 2.14, 1.2], "O103": [12.73, 5.33, 2.68], "O104": [6.43, 2.05, 4.0], "B105": [5.71, 1.34, 2.55]}}, "gap_in_hse06_ev": 5.19, "gap_in_r2scan_ev": 4.09, "levels": [{"charges": "+1/0", "above_valence_edge_in_hse06_ev": 0.73, "below_conduction_edge_in_hse06_ev": 4.47, "above_valence_edge_in_r2scan_ev": 0.06, "notes_on_hse06": ["Here the spin changes on the atoms beside the B, and hardly on the B itself."]}, {"charges": "0/−1", "above_valence_edge_in_hse06_ev": 4.88, "below_conduction_edge_in_hse06_ev": 0.32, "above_valence_edge_in_r2scan_ev": 3.98, "notes_on_hse06": ["Here a carrier lies mainly on the film's atoms beyond the defect's first neighbours at charge −1, in a trap that the film has anyway or that the defect made."]}], "vertical_levels": [{"from_charge": "+1", "to_charge": "0", "above_valence_edge_in_hse06_ev": 2.5, "below_conduction_edge_in_hse06_ev": 2.7}], "states_in_hse06": [{"charge": "+1", "unpaired_electrons": 1, "carriers": "on or beside the defect", "lowest_of_the_charges_tried_at_fermi_levels": "below 0.73 eV", "formation_energy_in_r2scan_ev": 1.23, "correction_included_in_hse06_ev": 0.05, "bonds_of_the_added_B": "O at 1.35, O at 1.36, O at 1.41 Å", "atoms_with_most_spin": [{"atom": "O104", "spin": 0.71, "from_the_added_atom_angstrom": 2.8, "bonds": "La at 2.41, La at 2.56, La at 2.65, La at 2.80 Å"}, {"atom": "O79", "spin": 0.26, "from_the_added_atom_angstrom": 3.6, "bonds": "Al at 1.78, La at 2.57, La at 2.62, La at 2.65 Å"}], "other_minima": [{"uncorrected_energy_over_this_in_hse06_ev": 0.12, "unpaired_electrons": 1}, {"uncorrected_energy_over_this_in_hse06_ev": 0.15, "unpaired_electrons": 1}], "unpaired_electrons_tried_in_either_method": [1], "starts": {"HSE06": 4, "r²SCAN": 10}, "largest_force_ev_per_angstrom": 0.025, "relaxed_positions_of_atoms_that_moved_over_0.15_angstrom": {"Al13": [11.71, 6.59, 3.37], "La26": [8.9, 2.32, 5.52], "La29": [7.48, 3.68, 2.22], "O50": [7.3, 2.79, 7.08], "O52": [6.01, 10.81, 2.44], "O54": [2.94, 3.29, 4.52], "O60": [8.34, 5.18, 8.75], "O65": [7.79, 4.68, 4.28], "O71": [5.66, -0.1, 9.14], "O79": [8.3, 11.24, 4.09], "O81": [6.34, 9.14, 0.45], "O83": [8.02, 8.61, 2.66], "O86": [10.17, 5.7, 3.01], "O91": [8.55, 4.74, 0.36], "O94": [4.14, 1.08, 2.29], "O98": [7.89, 7.1, 10.59], "O102": [6.18, 1.89, 1.35], "O104": [6.84, 1.94, 4.33], "B105": [5.47, 0.99, 2.09]}}, {"charge": "0", "unpaired_electrons": 0, "lowest_of_the_charges_tried_at_fermi_levels": "above 0.73 eV and below 4.88 eV", "formation_energy_in_r2scan_ev": 1.29, "bonds_of_the_added_B": "O at 1.46, O at 1.46, O at 1.48, O at 1.56 Å", "other_minima": [{"uncorrected_energy_over_this_in_hse06_ev": 0.07, "unpaired_electrons": 0}], "unpaired_electrons_tried_in_either_method": [0], "starts": {"HSE06": 3, "r²SCAN": 10}, "largest_force_ev_per_angstrom": 0.012, "relaxed_positions_of_atoms_that_moved_over_0.15_angstrom": {"La23": [2.86, 1.96, 0.51], "La26": [8.97, 2.27, 5.47], "La29": [7.39, 3.62, 2.2], "La38": [5.89, 10.64, 4.98], "O50": [7.26, 2.76, 6.89], "O54": [2.87, 3.3, 4.47], "O71": [5.62, -0.1, 9.15], "O91": [8.51, 4.67, 0.27], "O94": [4.15, 1.01, 2.43], "O102": [6.09, 1.88, 1.28], "O104": [6.09, 1.96, 3.68], "B105": [5.59, 1.23, 2.49]}}, {"charge": "−1", "unpaired_electrons": 1, "carriers": "some trapped elsewhere in the film", "lowest_of_the_charges_tried_at_fermi_levels": "above 4.88 eV", "formation_energy_in_r2scan_ev": 5.27, "correction_included_in_hse06_ev": 0.14, "bonds_of_the_added_B": "O at 1.45, O at 1.46, O at 1.47, O at 1.57 Å", "atoms_with_most_spin": [{"atom": "La28", "spin": 0.17, "from_the_added_atom_angstrom": 6.4, "bonds": "O at 2.20, O at 2.30, O at 2.44, O at 2.54, O at 3.10 Å"}, {"atom": "La26", "spin": 0.17, "from_the_added_atom_angstrom": 4.8, "bonds": "O at 2.31, O at 2.37, O at 2.54, O at 2.55, O at 2.62, O at 3.10 Å"}, {"atom": "O69", "spin": 0.11, "from_the_added_atom_angstrom": 5.9, "bonds": "Al at 1.76, La at 2.27, La at 2.49, La at 3.06 Å"}, {"atom": "O84", "spin": 0.1, "from_the_added_atom_angstrom": 6.6, "bonds": "Al at 1.77, Al at 1.78, La at 2.55 Å"}], "other_minima": [{"uncorrected_energy_over_this_in_hse06_ev": 0.07, "unpaired_electrons": 1}], "unpaired_electrons_tried_in_either_method": [1], "starts": {"HSE06": 3, "r²SCAN": 13}, "largest_force_ev_per_angstrom": 0.016, "relaxed_positions_of_atoms_that_moved_over_0.15_angstrom": {"Al5": [6.03, 9.67, 7.98], "Al6": [11.83, -0.01, 6.91], "La22": [10.54, 4.55, 9.78], "La23": [2.86, 1.97, 0.47], "La26": [9.18, 2.29, 5.51], "La29": [7.37, 3.63, 2.19], "La38": [5.94, 10.66, 4.95], "La39": [1.21, 3.14, 7.31], "O43": [7.42, 10.28, 7.05], "O44": [4.7, 9.61, 6.87], "O50": [7.39, 2.8, 6.88], "O52": [6.11, 10.82, 2.5], "O54": [3.02, 3.27, 4.34], "O58": [-0.21, -0.17, 8.56], "O60": [8.31, 5.17, 8.67], "O65": [7.71, 4.71, 4.23], "O69": [13.2, 1.0, 6.48], "O71": [5.61, -0.07, 9.08], "O74": [5.57, 6.05, -0.48], "O76": [5.74, 5.33, 2.2], "O79": [8.44, 11.21, 4.2], "O81": [6.41, 9.16, 0.43], "O84": [10.18, 4.63, 5.69], "O91": [8.5, 4.66, 0.27], "O94": [4.15, 0.99, 2.4], "O96": [6.4, 8.19, 8.76], "O97": [10.09, 0.51, 6.76], "O98": [7.89, 7.06, 10.57], "O102": [6.06, 1.88, 1.23], "O104": [6.07, 1.99, 3.63], "B105": [5.58, 1.24, 2.45]}}]}